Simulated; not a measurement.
{"material": "amorphous Ge₁₃S₆₁Se₂₆", "family": "infrared chalcogenide glasses", "design": {"base": "S", "second": "Ge", "second_percent": 13, "third": "Se", "third_percent": 26, "fourth": null, "fourth_percent": 0}, "nominal_atomic_percent": {"Ge": 13.0, "S": 61.0, "Se": 26.0}, "method": "One cell of this glass, which learned potentials quenched from the melt and DFT then relaxed. One cell's values scatter about the glass's. The melts were cooled under a load, which was chosen to bring six trial glasses near their measured densities. So fast a quench leaves more disorder than a real glass has, and the composition may really crystallise or unmix. VASP then calculated the cells in r²SCAN+rVV10 at one k-point, without spin. A cell counts as relaxed if no force is over 0.15 eV/Å. A learned potential proposes how the ions follow a strain or a field, and directions in which it slides are pinned. That can leave one cell's modulus a fifth too high. The moduli are Voigt's averages, an upper bound. Neighbours are counted within 0.4 Å of the sum of their covalent radii but not across four-membered rings, and their means are over the atoms. The mean bond length averages each kind of bond's median. The formation energy is from the elements' crystals and molecules, whose runs had their own cutoff and k-meshes, with no correction. The electrons' responses are plain r²SCAN's. The spectrum is of independent electrons on a finer mesh, with the empty bands raised by HSE06's shift. Tauc's line is fitted where α is 100,000 to 400,000 per cm. The index is at 1550 nm, from that spectrum alone. The index leaves out the defects' absorption, below the Tauc gap or under 0.25 eV in r²SCAN. A nearly gapless cell's index can be a fifth from the others'.", "check_against_measurements": {"summary": "Against measurements on chalcogenide films and glasses, this method's mean error, and its root-mean-square error in a change, were: density 3% low and 4% (32 cases, and 1 with no value); Young's modulus 14% low and 20% (32 cases); index 7% high and 11% (18 cases); dielectric constant κ 4% high and 24% (8 cases, and 2 with no value); Tauc gap 22% low and 29% (27 cases). Over amorphous materials of all sorts, they were 1% high and 2% for 50 bond lengths, and 1% high and 13% for 53 coordination numbers. Between like materials the Tauc gap did no better than predicting no change. There were too few cases to judge dielectric constant κ. No formation energy or thermal conductivity was compared.", "properties": {"density": {"bar": "met", "least_change_taken_as_resolved": "10%"}, "Young's modulus": {"bar": "missed, with an error in a change of 20%, against a bar of 13% and 44% for predicting no change", "least_change_taken_as_resolved": "22%"}, "refractive index": {"bar": "missed, with an error in a change of 11%, against a bar of 3.5% and 22% for predicting no change", "least_change_taken_as_resolved": "13%"}, "mean bond length": {"bar": "missed, with an error in a change of 2.7% among films, against a bar of 2% and 22% for predicting no change", "least_change_taken_as_resolved": "4%"}, "mean coordination number": {"bar": "missed, with an error in a change of 13% (15% among films), against a bar of 10% and 69% for predicting no change", "least_change_taken_as_resolved": "17%"}}, "failed": {"Tauc gap, between like materials": "an error in a change of 29%, against a bar of 9% and 24% for predicting no change"}}, "atoms_in_the_cell": {"Ge": 13, "S": 61, "Se": 26}, "density_g_per_cm3": 2.953, "youngs_modulus_gpa": 12.935, "mean_coordination": 2.26, "mean_bond_length_angstrom": 2.215, "formation_energy_ev_per_atom": -0.044, "bulk_modulus_gpa": 10.023, "shear_modulus_gpa": 5.034, "failures": [], "structure_from_the_learned_potential": {"cubic_cell_side_angstrom": 14.086, "positions_angstrom": {"Ge": [[10.172, 4.233, 10.466], [10.441, 12.179, 2.552], [2.545, 9.407, 0.509], [1.008, 4.842, 3.669], [4.457, 8.448, 9.746], [9.915, 4.295, 13.98], [1.095, 0.732, 6.187], [1.901, 6.16, 10.451], [12.315, 3.729, 2.247], [12.419, 6.703, 9.945], [13.359, 12.533, 4.564], [6.217, 7.795, 6.83], [4.802, 11.632, 3.76]], "S": [[1.993, 6.869, 8.299], [5.002, 9.686, 6.632], [8.81, 9.444, 1.407], [2.509, 2.468, 5.978], [13.979, 6.2, 11.443], [12.046, 3.54, 9.466], [12.744, 0.753, 13.605], [2.827, 1.08, 12.791], [13.425, 2.195, 12.174], [10.904, 2.029, 2.385], [8.418, 4.076, 9.036], [13.424, 8.549, 0.541], [12.454, 13.146, 2.621], [2.434, 4.006, 10.801], [1.286, 13.474, 4.415], [10.276, 10.913, 5.806], [5.66, 9.066, 1.972], [4.733, 0.239, 6.84], [9.222, 13.575, 1.314], [12.279, 13.524, 6.288], [6.344, 0.574, 3.063], [1.105, 7.664, 0.285], [6.907, 13.787, 13.104], [5.834, 4.511, 6.178], [2.604, 8.82, 8.508], [9.316, 11.552, 10.168], [8.351, 13.877, 7.793], [9.219, 12.176, 4.444], [9.799, 1.161, 8.27], [4.606, 8.559, 0.299], [1.952, 0.074, 0.209], [5.328, 1.213, 8.521], [0.088, 9.237, 6.186], [5.424, 10.378, 10.305], [0.284, 1.159, 10.738], [13.023, 1.346, 6.067], [5.249, 6.306, 5.422], [9.26, 2.99, 7.513], [13.04, 9.66, 12.727], [12.983, 0.313, 9.454], [2.128, 10.905, 2.121], [10.547, 6.338, 11.139], [9.033, 10.071, 7.116], [0.729, 9.538, 11.836], [5.088, 12.756, 13.342], [8.508, 8.753, 3.291], [2.999, 10.283, 3.877], [12.294, 8.812, 9.164], [5.888, 6.986, 8.894], [9.649, 2.948, 12.217], [3.567, 12.721, 7.375], [0.354, 3.118, 2.377], [8.642, 6.16, 13.819], [12.055, 4.783, 0.297], [4.467, 3.926, 10.62], [7.543, 5.997, 1.452], [11.927, 4.996, 4.06], [2.064, 10.75, 12.846], [5.957, 11.099, 1.91], [4.229, 4.143, 2.843], [13.431, 6.359, 3.706]], "Se": [[8.925, 6.57, 3.085], [12.285, 5.261, 8.069], [2.889, 5.885, 2.659], [6.302, 11.11, 5.55], [5.454, 4.761, 12.428], [10.837, 12.457, 11.48], [9.089, 3.179, 1.858], [5.869, 2.993, 13.894], [8.459, 12.379, 13.638], [7.327, 3.839, 4.586], [3.888, 2.874, 1.066], [12.286, 8.314, 7.019], [1.139, 4.196, 5.977], [6.84, 9.666, 11.852], [3.99, 13.582, 11.662], [7.333, 1.515, 4.833], [4.291, 13.969, 3.478], [10.893, 10.165, 1.403], [6.844, 13.924, 9.403], [8.894, 9.453, 10.722], [13.446, 10.137, 4.336], [8.589, 7.929, 6.505], [1.644, 13.538, 8.148], [0.101, 13.226, 13.436], [12.738, 12.298, 10.061], [3.517, 7.41, 11.644]]}}, "structure_relaxed_by_dft": {"cubic_cell_side_angstrom": 14.07, "positions_angstrom": {"Ge": [[10.052, 4.177, 10.523], [10.425, 12.287, 2.546], [2.569, 9.542, 0.516], [1.121, 4.708, 3.541], [4.407, 8.405, 9.797], [9.825, 4.312, 14.048], [1.098, 0.741, 6.23], [1.813, 6.137, 10.467], [12.283, 3.745, 2.259], [12.314, 6.647, 9.944], [13.359, 12.562, 4.567], [6.14, 7.904, 6.871], [4.869, 11.709, 3.814]], "S": [[1.954, 6.848, 8.315], [5.04, 9.875, 6.778], [8.83, 9.476, 1.455], [2.528, 2.475, 6.084], [13.871, 6.191, 11.48], [11.944, 3.489, 9.535], [12.697, 0.742, 13.668], [2.901, 0.93, 12.512], [13.185, 2.113, 12.122], [10.814, 2.092, 2.474], [8.28, 3.863, 9.121], [13.515, 8.671, 0.883], [12.452, 13.234, 2.642], [2.367, 3.969, 10.736], [1.32, 13.474, 4.435], [10.251, 10.917, 5.751], [5.779, 9.232, 1.86], [4.737, 0.303, 6.881], [9.211, 13.649, 1.273], [12.302, 13.488, 6.332], [6.375, 0.72, 3.231], [1.197, 7.735, 0.567], [7.022, 13.597, 12.849], [5.307, 4.694, 6.014], [2.58, 8.792, 8.519], [9.393, 11.554, 10.166], [8.429, 13.812, 7.618], [9.205, 12.236, 4.437], [9.845, 1.137, 8.107], [4.677, 8.845, 0.17], [2.001, 0.088, 0.054], [5.474, 1.143, 8.586], [0.093, 9.275, 6.24], [5.367, 10.327, 10.433], [0.135, 1.119, 10.71], [13.007, 1.35, 6.116], [5.061, 6.585, 5.358], [9.198, 2.992, 7.512], [12.972, 9.586, 13.005], [12.918, 0.17, 9.411], [2.214, 11.059, 2.137], [10.414, 6.31, 11.132], [9.065, 10.089, 7.117], [0.594, 9.392, 11.984], [5.167, 12.624, 13.269], [8.52, 8.722, 3.317], [3.071, 10.346, 3.874], [12.146, 8.752, 9.13], [5.857, 6.981, 8.902], [9.495, 2.933, 12.306], [3.563, 12.765, 7.35], [0.322, 3.014, 2.298], [8.543, 6.171, 13.826], [11.997, 4.759, 0.28], [4.389, 3.945, 10.398], [7.444, 5.993, 1.482], [12.042, 5.13, 4.027], [1.951, 10.756, 12.772], [6.087, 11.248, 1.963], [4.308, 3.707, 2.676], [13.632, 6.352, 3.562]], "Se": [[8.896, 6.54, 3.068], [12.199, 5.177, 8.094], [3.106, 5.569, 2.559], [6.383, 11.191, 5.601], [5.491, 4.715, 12.158], [11.079, 12.126, 11.465], [9.012, 3.312, 2.009], [5.961, 2.886, 13.542], [8.617, 12.36, 13.568], [7.114, 4.028, 4.763], [4.018, 2.619, 0.783], [12.304, 8.246, 6.986], [1.155, 4.187, 5.878], [6.918, 9.587, 11.823], [4.053, 13.326, 11.552], [7.204, 1.725, 5.057], [4.312, 14.044, 3.548], [10.895, 10.236, 1.486], [6.995, 13.75, 9.293], [8.846, 9.433, 10.483], [13.465, 10.16, 4.372], [8.502, 7.961, 6.514], [1.637, 13.51, 8.182], [0.097, 13.217, 13.46], [12.901, 12.104, 9.965], [3.435, 7.363, 11.689]]}}, "run_times": ["melt and quench on a learned NEP in LAMMPS, and an anneal on PET-MAD-S 1.6, 6 runs (100 atoms): 959 to 1,061 s each on 4 vCPUs (AMD EPYC).", "r²SCAN+rVV10 relaxation in VASP, 6 runs (100 atoms): 614 to 1,530 s each on 16 vCPUs (AMD EPYC, Intel Xeon).", "r²SCAN response to a field in VASP, 4 runs (100 atoms): 1,880 to 3,095 s each on 16 vCPUs (AMD EPYC).", "r²SCAN+rVV10 force constants in VASP, 4 runs (100 atoms): 489 to 1,045 s each on 16 vCPUs (AMD EPYC, Intel Xeon).", "r²SCAN+rVV10 elastic constants in VASP, 6 runs (100 atoms): 709 to 1,262 s each on 16 vCPUs (AMD EPYC, Intel Xeon).", "HSE06 levels in VASP, 4 runs (100 atoms): 151 to 229 s each on 16 vCPUs (AMD EPYC, Intel Xeon).", "r²SCAN optical spectrum in VASP, 4 runs (100 atoms): 396 to 892 s each on 16 vCPUs (AMD EPYC, Intel Xeon)."]}